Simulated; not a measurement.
{"formula": "NiCl3", "space_group": "P312", "property": "band gap", "method": {"name": "HSE06, without phonons or spin–orbit coupling", "program": "dft", "known_error": "In our tests on 44 magnetic insulators of 3d metals, HSE06 missed the measured gap, mostly an edge of absorption, by 0.7 eV on average, and was usually too wide."}, "notes": ["The least direct gap is taken within one spin.", "HSE06's band edges were sought on its k-mesh, at points where the ground state's bands lie at or near their edges, and where its own levels pointed to a narrower gap. So a place that symmetry doesn't fix is usually taken from those bands, and is only rough.", "Coordinates of k are in the reciprocal axes of the conventional cell.", "The remaining notes are on the crystal's structure and ground state.", "r²SCAN+U+rVV10 can choose the wrong magnetic order, or give one to a crystal that really has none."], "caution": "The crystal's structure or ground state is in some doubt; see the notes after the results.", "structure": {"cell": {"a": 5.877, "c": 16.87}, "sites": [["Ni", "1a", 0, 0, 0], ["Ni", "1c", "1/3", "2/3", 0], ["Ni", "2g", 0, 0, 0.3288], ["Ni", "2i", "2/3", "1/3", 0.3288], ["Cl", "6l", 0.0307, 0.3532, 0.0769], ["Cl", "6l", 0.3531, 0.0287, 0.4053], ["Cl", "6l", 0.3533, 0.0318, 0.7483]], "relaxed_in": "r²SCAN+U+rVV10 (U = 2.4 eV on Ni)", "starting_structure": "a guess, made by putting other elements into another crystal's structure, and relaxing or resizing it with learned potentials"}, "values": {"band_gap_eV": 1.77, "gap_type": "indirect", "valence_top_at": "near k = (0.67, −0.33, 0.33)", "conduction_bottom_at": "near k = (0.42, −0.18, 0.09)", "least_direct_gap_eV": 1.81, "least_direct_gap_at": "near k = (0.52, −0.26, 0.09)", "sizes_of_the_largest_moments_within_atomic_spheres_μB": {"Ni": 1.67}}, "ground_state": {"method": "r²SCAN+U+rVV10", "program": "dft", "energy_above_hull_meV_per_atom": 140, "band_gap_eV": 0.82, "magnetic_order": "ferrimagnetic", "kind_of_order_is_decided_in_this_method": false}, "notes_on_the_results": {"notes": ["At their nearest, the two edges' k-points lie 0.28 Å⁻¹ apart.", "Both edges belong to the majority spin.", "The remaining notes are on the crystal's structure and ground state.", "The magnetic order is undecided, since the lowest states are too close to rank with confidence.", "The gap depends on the order: in r²SCAN+U+rVV10 and on the same k-points, another state, with opposed spins and no net moment, has a gap that is 0.06 eV wider."]}, "run_times": {"this_property": ["HSE06 single point with band energies (24 atoms, 12 k-points, bands at 5 k-points, spin-polarised): 3.4 min on 16 vCPUs (Intel Xeon)."]}}